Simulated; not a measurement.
{"formula": "NiIn", "space_group": "P6/mmm", "property": "orbital make-up of the electronic states", "method": {"name": "r²SCAN, with Löwdin's projections of the states", "program": "our DFT code", "known_error": "In our tests on 61 crystals, our DFT code and VASP agreed within 0.05 eV on a centre and 1 point on a share nine times in ten, but another choice of orbitals often changes a share by 10 to 60% of itself, and typically moves a centre by 0.1 eV, or by 0.3 for an early metal's d and 0.7 for a metal's p."}, "notes": ["Our DFT code projects the states on free atoms' orbitals, made orthogonal by Löwdin's method, and our own script averages over energy, so counts and shares are approximate.", "A shell's centre is the mean energy of the middle 80% of its filled states, over all its element's atoms, and its marks are the means around their 10% and 90% points. Its count includes its share of the bonds, so a formally empty shell has one too.", "Energies are from the Fermi level, and states are counted down to −12 eV, or −17 for In 5s and In 5p. A shell may have gaps between its marks, so its centre is a mean and needn't be a level. Weight in a distant band can pull a mark far out, and the centre too.", "Densities of states are of both spins, and are converged to about 5%, except beside narrow peaks and in dips. Those at the Fermi level are averaged over about 0.1 eV, so beside a steep edge they take in its tail.", "The rest of the states lies in shells that aren't named, such as most elements' outer s, or in no orbital, as between the atoms. Most metals' empty p shells aren't projected on, so their neighbours' counts and shares take in part of that weight.", "These states are calculated without spin–orbit coupling, which would split In 5p."], "caution": "The crystal's structure or ground state is in some doubt; see the notes after the results.", "structure": {"cell": {"a": 5.222, "c": 4.323}, "sites": [["Ni", "3f", 0.5, 0, 0], ["In", "1a", 0, 0, 0], ["In", "2d", "1/3", "2/3", 0.5]], "relaxed_in": "r²SCAN", "starting_structure": "a calculated one from the Materials Project"}, "values": {"filled_shells": {"Ni 3d": {"electrons_per_atom": 8.9, "centre_eV": -1.79, "lower_mark_eV": -3.1, "upper_mark_eV": -0.8}, "In 5s": {"electrons_per_atom": 1.2, "centre_eV": -5.71, "lower_mark_eV": -8.7, "upper_mark_eV": -2.1}, "In 5p": {"electrons_per_atom": 2.1, "centre_eV": -3.39, "lower_mark_eV": -7.4, "upper_mark_eV": -0.7}}, "states_at_the_fermi_level_per_eV_per_atom": 0.42, "mean_states_per_eV_per_atom_in_ranges_from_the_fermi_level": {"−1.5 to 0 eV": 1.29, "−0.3 to 0 eV": 0.43, "0 to 0.3 eV": 0.51, "0 to 1.5 eV": 0.36}, "shares_at_the_fermi_level_percent": {"Ni 3d": 58, "In 5p": 35, "In 5s": 4, "the rest": 4}, "states_at_the_fermi_level_per_eV_per_atom_of_its_element": {"Ni 3d": 0.48, "In 5s": 0.03, "In 5p": 0.3}}, "ground_state": {"method": "r²SCAN", "program": "our DFT code", "energy_above_hull_meV_per_atom": 0, "magnetic_order": "none"}, "notes_on_the_results": {"notes": ["Within 1.5 eV of the Fermi level the density of states, per eV and atom and averaged over about 0.1 eV, is highest (2.76) at −1.05 eV. It stays above half of that from −2.48 to −0.73 eV. Within 1.5 eV of the Fermi level it is lowest (0.25) at +0.85 eV.", "The remaining notes are on the crystal's structure and ground state.", "Learned potentials relaxed some other structures of this formula and put them higher, and DFT didn't calculate them, so one may still be lower."]}, "run_times": {"this_property": ["Our DFT code, r²SCAN single point with density of states (6 atoms, 8×8×8 k-mesh, 15×15×15 k-mesh for the density of states): 48 s on 4 vCPUs (Intel Xeon)."]}}